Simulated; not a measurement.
{"material": "ScRu on SiGe(110)", "family": "metallic compounds on silicon and germanium", "design": {"semiconductor": "SiGe", "face": "(110)", "contact": "ScRu"}, "name": "ScRu on SiGe(110)", "semiconductor": "SiGe", "semiconductor_face": "(110)", "contact": "ScRu", "contact_structure": "relaxed from COD 1523180", "contact_space_group": "Pm-3m", "spin": "none, so any magnetic order is left out", "terminating_element": null, "segregated_element": null, "method": "Periodic cells of alternating semiconductor and contact, each with two interfaces and its own orientation of the contact, which takes the strain. The learned potential PET-MAD chose each cell's endings and arrangement. Our DFT code then relaxed all but the semiconductor's middle in r²SCAN (PAW, 480 eV). A barrier joins r²SCAN's Fermi level to the bulk's HSE06 band edges through the electrostatic potential in that middle, with spin–orbit coupling in the valence edge. It and the interface energy are means of the cell's two interfaces. The interface energy is against the bulk semiconductor and the strained contact, whose strain energy is the learned potential's, at the chemical potentials given, which are in the middle of any range that is left free, and against the pure element for any added atoms. That with no reservoir has each cell at the potentials that favour it least, of those that the two crystals allow. A relaxation has settled once its forces are under 0.12 eV/Å and the next step promises under 0.03 eV, or once they are under 0.35 eV/Å and two steps have gained under 0.03 eV.", "check_against_measurements": {"summary": "This method failed its comparison with measurements on such contacts. Against published barriers of 12 compound contacts on Si and Ge, half of them sputtered nitrides and most with one reading, it was 0.30 eV off (root mean square). The difference between two contacts was 0.36 eV off, which is worse than the 0.26 eV of predicting none, and had the right sign in only 7 of 18 pairs that differ by 0.2 eV or more. Three of the nitrides, including the worst miss, had an amorphous layer at the interface, which the calculation lacks, but it fails without them too. SiGe and interface energies are unchecked. So these values are this method's, and aren't known to be a real contact's.", "properties": {}}, "notes": ["every interface is clean and at 0 K; the search lets the outer 3 to 4 Å of each crystal mix, which for a reactive metal can take up most or all of the contact, as that may be only 11 Å thick", "the search is short and can miss the lowest arrangement, and the barriers have no image lowering or band bending", "the k-mesh is shifted to leave out the zone's centre, so states at a band's very edge aren't sampled; a negative barrier means that the Fermi level lies in the band, and its size is rough", "VASP supplied the band edges' small steps from the k-mesh to the true extrema, and the spin–orbit shift", "SiGe is an ordered crystal, which stands for the alloy with equal parts"], "caution": "Some of these results are doubtful; see the notes after them.", "electron_barrier_eV": 0.5, "hole_barrier_eV": 0.53, "hse06_band_gap_eV": 1.03, "interface_energy_J_per_m2": -1.18, "interface_energy_with_no_reservoir_J_per_m2": -0.85, "values_are": "means over the cells", "cells_without_a_result": 0, "barrier_standard_error_eV": 0.14, "barrier_standard_error_is": "from the 0.14 eV by which such a contact's cells usually scatter", "chemical_potentials_against_the_elements_eV": {"Si": 0.01, "Ge": 0.01, "Sc": -0.58, "Ru": -0.58}, "cells": [{"contact_face": "(110)", "contact_strains_percent": [0.2, 0.2], "area_angstrom2": 43.5, "formula": "Ge25Ru16Sc19Si26", "electron_barrier_eV": 0.5, "hole_barrier_eV": 0.53, "interface_energy_J_per_m2": -1.18, "rough_electron_barriers_at_the_semiconductors_upper_and_lower_faces_from_the_field_in_its_middle_eV": [0.61, 0.39], "depth_of_the_deepest_atom_whose_bonding_differs_from_the_bulks_angstrom": 3.7, "k_mesh": [6, 4, 1], "largest_force_eV_per_angstrom": 0.098, "relaxation_settled": true, "thickest_mixed_layer_angstrom": 4.0, "contact_atoms": 35, "contact_atoms_over_3.6_angstrom_from_the_semiconductors": 12, "structure_from_the_learned_potential": {"lattice_angstrom": [[0.0, 5.545, 0.0], [-7.841, 0.0, 0.0], [-2.109, -2.146, 37.135]], "species": ["Sc", "Sc", "Ru", "Sc", "Ru", "Ru", "Si", "Ge", "Ge", "Ru", "Sc", "Ru", "Si", "Si", "Sc", "Ge", "Si", "Ge", "Sc", "Si", "Ge", "Si", "Ge", "Si", "Si", "Ge", "Ge", "Si", "Si", "Ge", "Ge", "Si", "Si", "Ge", "Ge", "Si", "Si", "Ge", "Ge", "Si", "Si", "Ge", "Ge", "Si", "Si", "Ge", "Ge", "Si", "Si", "Ge", "Ge", "Ge", "Si", "Si", "Ge", "Si", "Ge", "Ge", "Sc", "Sc", "Si", "Ru", "Sc", "Ru", "Ge", "Sc", "Si", "Si", "Ru", "Ru", "Ru", "Sc", "Sc", "Sc", "Ru", "Ru", "Ru", "Sc", "Sc", "Sc", "Ru", "Ru", "Ru", "Sc", "Sc", "Sc"], "cartesian_positions_angstrom": [[-1.651, 5.184, -15.364], [-6.916, 1.387, -15.195], [-6.881, 4.136, -15.103], [-4.317, 3.235, -15.101], [-4.267, 0.5, -14.97], [-1.698, 2.36, -14.922], [-0.176, 3.204, -13.29], [-5.736, 5.258, -13.205], [-2.515, 4.176, -13.105], [-0.423, 0.096, -12.886], [-2.991, 1.328, -12.607], [-6.004, 2.148, -12.457], [-4.361, 3.601, -11.609], [-0.166, 1.649, -11.183], [-7.013, 4.414, -10.773], [-1.954, 3.06, -10.314], [-4.212, 5.275, -9.98], [-5.91, 1.456, -9.924], [-1.672, 0.271, -9.39], [-5.876, 2.783, -7.906], [-7.808, 4.207, -7.893], [-1.911, 2.764, -7.839], [-3.9, 4.156, -7.792], [-3.944, 0.016, -5.867], [0.027, -0.017, -5.894], [-5.891, 1.406, -5.906], [-1.953, 1.348, -5.876], [-1.96, 2.772, -3.921], [-5.881, 2.772, -3.921], [-3.921, 4.158, -3.921], [0.0, 4.158, -3.921], [0.0, 0.0, -1.96], [-3.921, 0.0, -1.96], [-1.96, 1.386, -1.96], [-5.881, 1.386, -1.96], [-5.881, 2.772, 0.0], [-1.96, 2.772, 0.0], [0.0, 4.158, 0.0], [-3.921, 4.158, 0.0], [-3.921, 0.0, 1.96], [0.0, 0.0, 1.96], [-5.881, 1.386, 1.96], [-1.96, 1.386, 1.96], [-1.96, 2.772, 3.921], [-5.881, 2.772, 3.921], [-3.921, 4.158, 3.921], [0.0, 4.158, 3.921], [-0.001, 0.075, 5.806], [-3.926, -0.078, 5.972], [-2.005, 1.368, 5.872], [-5.838, 1.365, 5.871], [-0.009, 4.193, 7.665], [-1.95, 2.783, 7.796], [-5.912, 2.771, 7.814], [-3.92, 4.17, 8.047], [-7.814, 5.206, 9.854], [-6.404, 1.681, 9.933], [-1.605, 1.775, 9.975], [-2.443, 4.648, 10.558], [-5.38, 4.255, 10.568], [-4.055, 1.445, 10.845], [-0.146, 3.315, 11.487], [-6.236, 1.216, 12.809], [-3.64, 0.094, 12.868], [-1.188, 1.549, 13.012], [-3.58, 2.965, 13.08], [-6.246, 4.011, 13.171], [-1.285, 4.595, 13.248], [-7.675, 0.117, 14.928], [-5.108, 2.094, 15.076], [-2.433, 3.912, 15.224], [-7.718, 2.908, 15.24], [-5.016, 4.882, 15.339], [-2.504, 1.089, 15.358], [-1.154, 2.034, 17.461], [-6.403, 3.895, 17.436], [-3.78, 0.198, 17.511], [-1.12, 4.798, 17.478], [-6.406, 1.131, 17.477], [-3.806, 2.962, 17.524], [-7.687, 0.194, 19.771], [-5.116, 2.04, 19.765], [-2.452, 3.895, 19.707], [-7.669, 2.958, 19.727], [-5.128, 4.853, 19.71], [-2.465, 1.091, 19.706]]}, "structure_relaxed_in_r2scan": {"lattice_angstrom": [[0.0, 5.545, 0.0], [-7.841, 0.0, 0.0], [-2.104, -2.18, 37.172]], "species": ["Sc", "Sc", "Ru", "Sc", "Ru", "Ru", "Si", "Ge", "Ge", "Ru", "Sc", "Ru", "Si", "Si", "Sc", "Ge", "Si", "Ge", "Sc", "Si", "Ge", "Si", "Ge", "Si", "Si", "Ge", "Ge", "Si", "Si", "Ge", "Ge", "Si", "Si", "Ge", "Ge", "Si", "Si", "Ge", "Ge", "Si", "Si", "Ge", "Ge", "Si", "Si", "Ge", "Ge", "Si", "Si", "Ge", "Ge", "Ge", "Si", "Si", "Ge", "Si", "Ge", "Ge", "Sc", "Sc", "Si", "Ru", "Sc", "Ru", "Ge", "Sc", "Si", "Si", "Ru", "Ru", "Ru", "Sc", "Sc", "Sc", "Ru", "Ru", "Ru", "Sc", "Sc", "Sc", "Ru", "Ru", "Ru", "Sc", "Sc", "Sc"], "cartesian_positions_angstrom": [[-1.67, 5.189, -15.347], [-6.936, 1.383, -15.197], [-6.904, 4.156, -15.12], [-4.33, 3.233, -15.105], [-4.268, 0.497, -15.032], [-1.718, 2.379, -14.965], [-0.162, 3.169, -13.321], [-5.708, 5.288, -13.222], [-2.514, 4.11, -13.087], [-0.437, 0.044, -12.852], [-3.029, 1.277, -12.503], [-6.039, 2.145, -12.408], [-4.403, 3.648, -11.636], [-0.172, 1.615, -11.132], [-7.049, 4.426, -10.797], [-1.98, 3.033, -10.33], [-4.204, 5.247, -9.959], [-5.869, 1.426, -9.94], [-1.672, 0.283, -9.325], [-5.875, 2.739, -7.888], [-7.781, 4.205, -7.906], [-1.927, 2.806, -7.852], [-3.936, 4.154, -7.772], [-3.937, 0.018, -5.859], [0.032, -0.026, -5.899], [-5.89, 1.393, -5.888], [-1.946, 1.359, -5.884], [-1.96, 2.772, -3.921], [-5.881, 2.772, -3.921], [-3.921, 4.158, -3.921], [0.0, 4.158, -3.921], [0.0, 0.0, -1.96], [-3.921, 0.0, -1.96], [-1.96, 1.386, -1.96], [-5.881, 1.386, -1.96], [-5.881, 2.772, 0.0], [-1.96, 2.772, 0.0], [0.0, 4.158, 0.0], [-3.921, 4.158, 0.0], [-3.921, 0.0, 1.96], [0.0, 0.0, 1.96], [-5.881, 1.386, 1.96], [-1.96, 1.386, 1.96], [-1.96, 2.772, 3.921], [-5.881, 2.772, 3.921], [-3.921, 4.158, 3.921], [0.0, 4.158, 3.921], [0.004, 0.063, 5.81], [-3.919, -0.065, 5.961], [-1.99, 1.369, 5.866], [-5.843, 1.365, 5.868], [-0.004, 4.204, 7.686], [-1.928, 2.775, 7.795], [-5.911, 2.782, 7.795], [-3.909, 4.184, 8.026], [-7.813, 5.26, 9.839], [-6.384, 1.704, 9.926], [-1.595, 1.796, 9.99], [-2.421, 4.638, 10.525], [-5.37, 4.314, 10.536], [-4.042, 1.396, 10.834], [-0.121, 3.366, 11.474], [-6.276, 1.214, 12.81], [-3.705, 0.072, 12.858], [-1.202, 1.612, 13.057], [-3.623, 2.95, 13.049], [-6.252, 4.038, 13.18], [-1.302, 4.62, 13.233], [-7.675, 0.11, 14.936], [-5.113, 2.089, 15.094], [-2.447, 3.847, 15.195], [-7.712, 2.9, 15.284], [-5.032, 4.876, 15.354], [-2.512, 1.056, 15.351], [-1.173, 2.024, 17.474], [-6.414, 3.883, 17.459], [-3.789, 0.182, 17.518], [-1.15, 4.784, 17.492], [-6.414, 1.111, 17.496], [-3.802, 2.944, 17.524], [-7.704, 0.174, 19.796], [-5.117, 2.027, 19.772], [-2.467, 3.873, 19.732], [-7.689, 2.932, 19.747], [-5.122, 4.828, 19.74], [-2.472, 1.076, 19.729]]}}], "notes_on_the_results": {"notes": ["in its cell the two crystals have mixed, so the interface isn't abrupt: the barrier there is that of the mixed layer found, and not of the contact's own crystal and face, and the interface energy includes the heat of that reaction, as far as this thin cell and short search let it go", "the search could add or remove atoms at the chemical potentials given, as if from a reservoir, and the interface energy includes what that gained; had the two crystals been their only source, with pure elements left over, the same cells would give −0.85 J/m², or less if those elements reacted in turn"]}, "run_times": ["structure search with the learned potential PET-MAD, 4 runs (86 to 189 atoms): 394 to 717 s each on 16 vCPUs (AMD EPYC).", "r²SCAN relaxation in our DFT code (86 atoms): 274 s on 16 vCPUs (Intel Xeon).", "r²SCAN single point in our DFT code (86 atoms): 221 s on 16 vCPUs (AMD EPYC)."]}